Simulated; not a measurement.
{"fragment": "CO", "formula": "CO", "covered_by": "CO*, 10 in the cell, or 9.4 a nm²", "face": "Rh(211)", "about": "Part of a network of reactions for the thermal atomic layer deposition of Rh on itself. The slab was cut from the crystal at rev-vdW-DF2's lattice (a = 3.811 Å), and is 8.4 Å thick, with its lowest 50% of atoms held. It has (111) terraces three atoms wide, between (100) steps. In rev-vdW-DF2's tests of this slab with Cl, CO and an adatom, a finer k-mesh than the energies' moved an energy of adsorption by up to 0.02 eV (1.3%), a wider cell (where the site was the same) by 0.006 eV (0.4%), and more held layers by 0.03 eV (1.7%), where the percentages are of those energies' mean size. The clean slab has no moment in rev-vdW-DF2, but r²SCAN+rVV10 has a magnetic state that is 2 meV an atom lower, which isn't used.", "method": "Plane-wave PAW DFT in our DFT code. rev-vdW-DF2 made the structures and vibrations, from starts that learned potentials proposed, and r²SCAN+rVV10, optB88-vdW and RPBE are single points on those structures. optB88-vdW is close kin to rev-vdW-DF2, so their agreement shows little. RPBE has no dispersion, so it binds large fragments too weakly, to the slab and to each other. A star marks what is adsorbed. Energies are electronic, with no zero-point energy unless they say so. PET-MAD ran with D3 dispersion. The slab is Rh72, with its lowest 36 atoms held, in a cell of 1.07 nm² by 25 Å, with a dipole correction. Its k-mesh is 2×2 shifted for structures and 3×3 for energies, which are extrapolated from a Gaussian smearing of 0.2 eV. Each energy had a search for lower electronic states. rev-vdW-DF2's also tested for a magnet, and the other methods have spin only where it found one. In a bond or a structure the slab's atoms are marked (s) and the layer's (l), and z is from the slab's highest atom under the layer alone. Atoms count as bonded within 1.22 times the sum of their covalent radii plus 0.1 Å, and hollows of different stacking aren't told apart. Wavenumbers are with the slab held still, so by the reduced mass the stretch of a bond to one of its atoms is too low, by up to about half where that atom is much the lighter. The layer is held still too, so the stretch of a heavy atom's bond to one of its light atoms can be several times too low. The layer's copies are spectators, and whatever the equation names is added to them. Every structure has that same count, which stay whole on the slab but are arranged anew, and its energy is taken against the layer alone, as its own search arranged it, which needn't be the lowest way. What is added can squeeze the spectators into the rest of a small cell, which can cost more than on a wide face at this coverage. Only a metal atom that is added, bare or in a complex, may bond to spectators, and not if one of its ligands is their like. Any other bond to one counts as another species, and so as another step. Whether such a layer would form, or last at a process's temperature, isn't tested here.", "the_layer_alone_in_rev-vdW-DF2": {"copies_by_their_bonds": {"C to 2 Rh": 7, "C to 1 Rh": 2, "C to 3 Rh": 1}}, "known_errors": ["Against 9 binding energies of H, O and small molecules on Ru, Rh and Ir, derived from measurements, the mean absolute error was 0.33 eV (29% of the mean size) in rev-vdW-DF2, 0.49 (43%) in r²SCAN+rVV10, 0.33 (29%) in optB88-vdW and 0.29 (25%) in RPBE. In rev-vdW-DF2, all of them were too strong. RPBE's error is mostly that of NH₃ and two alkanes, which it binds too weakly or not at all. In rev-vdW-DF2, 7 differences between them of over 0.2 eV (0.61 on average) were 25% off, and 100% had the right sign. So rev-vdW-DF2 missed our pass mark (0.2 eV and 25%, with differences under 50% off and 85% right in sign). Trends between faces are barely tested. No measured case had a halogen, a precursor or a large ligand, or was on Mo or a compound.", "That check is of clean faces. Among spectators only two values were checked, water's binding among O on Ru and CO's barrier to burning among O on Rh (with 0.44 of a layer, against the measured 0.5), and the mean absolute error was 0.18 eV (20% of the mean size) in rev-vdW-DF2, 0.33 (37%) in r²SCAN+rVV10, 0.18 (21%) in optB88-vdW and 0.27 (30%) in RPBE. These are too few for a pass.", "A lower arrangement may exist. A fragment that is no step's reactant has seldom had such a start.", "Of 161 random states and tops on covered faces, a search twice as long from another seed found one lower by over 0.1 eV for 29 (18%), by 1.12 eV at most, and only a higher one for 25. It found one for 1 of the 2 that had none.", "In 14 random cases with no spin in the narrower cells, VASP's r²SCAN+rVV10 gave the saddles' heights over their two ends within 0.008 eV of this program's on average (1.0% of their mean size), and 0.04 eV at worst."], "search": "The learned potential PET-MAD relaxed 68 starts, and then 32 changes to the lowest. Another learned potential relaxed the lowest again. DFT relaxed 5 of the proposed structures.", "reaction": "CO(g) → CO*", "its_energy_eV": {"covered": {"rev-vdW-DF2": -1.58, "r²SCAN+rVV10": -1.79, "optB88-vdW": -1.49, "RPBE": -0.76, "range": "1.03 eV, 73% of their mean size (0.30 eV without RPBE)", "signs": "agree"}, "clean": {"rev-vdW-DF2": -2.17, "r²SCAN+rVV10": -2.37, "optB88-vdW": -2.11, "RPBE": -1.76}}, "rise_from_the_clean_face_eV": {"rev-vdW-DF2": 0.59, "r²SCAN+rVV10": 0.58, "optB88-vdW": 0.63, "RPBE": 1.0, "range": "0.42 eV, 60% of their mean size (0.05 eV without RPBE)", "signs": "agree"}, "in_rev-vdW-DF2": {"bonded": "C to 3 Rh", "bonded_on_the_clean_face": "C to 2 Rh", "bonds_to_the_slab_Å": {"C1–Rh(s)": [2.07, 2.1, 2.1]}, "own_bonds_Å": {"C1–O2": 1.19}, "bader_charge_e": -0.29, "bader_charges_e": {"C1": 0.75, "O2": -1.04}, "work_function_eV": {"the_layer_alone": 6.87, "with_it": 6.98}, "wavenumbers_cm-1": "163 186 282 319 386 1749", "to_the_nearest_spectators_Å": ["C1–C(l) 2.94", "O2–C(l) 2.99", "C1–C(l) 3.45"], "structure_Å": "C1 0.00 0.00 0.29; O2 -0.31 -0.10 1.43; Rh(s) -0.61 -0.88 -1.51; Rh(s) -0.25 1.69 -0.87; Rh(s) 1.83 -0.06 -0.74; C(l) 2.68 -1.13 0.77; C(l) -0.67 -3.07 1.44; C(l) 0.95 3.12 1.41"}, "run_times": ["a search for a fragment's layers with the learned potential PET-MAD (116 atoms): 4,606 s on 16 vCPUs (AMD EPYC).", "anneals by molecular dynamics, and relaxations with a learned potential, and not DFT (92 atoms): 106 s on one shared H100.", "relaxations with a learned potential, and not DFT, 2 runs (92 to 94 atoms): 2 s each on one shared H100.", "rev-vdW-DF2 relaxation of a slab in our DFT code, 9 runs (92 to 94 atoms): 141 to 630 s each on 16 vCPUs (AMD EPYC, Intel Xeon).", "rev-vdW-DF2 single point on a slab in our DFT code, with a search for lower electronic states, 4 runs (92 to 94 atoms): 31 to 1,314 s each on 16 vCPUs (AMD EPYC, Intel Xeon).", "a search for a fragment's poses with the learned potential PET-MAD (74 atoms): 110 s on 16 vCPUs (AMD EPYC).", "a search for a fragment's poses among spectators with the learned potential PET-MAD (94 atoms): 332 s on 16 vCPUs (AMD EPYC).", "r²SCAN+rVV10 single point on a slab in our DFT code, with a search for lower electronic states, 2 runs (92 to 94 atoms): 149 to 217 s each on 16 vCPUs (AMD EPYC).", "optB88-vdW single point on a slab in our DFT code, with a search for lower electronic states, 2 runs (92 to 94 atoms): 55 to 137 s each on 16 vCPUs (AMD EPYC, Intel Xeon).", "RPBE single point on a slab in our DFT code, with a search for lower electronic states, 2 runs (92 to 94 atoms): 50 to 92 s each on 16 vCPUs (AMD EPYC).", "rev-vdW-DF2 force constants of an adsorbate by finite differences in our DFT code (94 atoms): 240 s on 16 vCPUs (AMD EPYC)."]}